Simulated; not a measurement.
{"formula": "LaU2O7", "space_group": "P2_1/m", "property": "band gap", "method": {"name": "HSE06, without phonons or spin–orbit coupling", "program": "dft", "known_error": "We have no test on such magnets, and in our tests on four magnetic dioxides of actinides HSE06 missed the measured gap by 0.3 eV on average."}, "notes": ["The least direct gap is taken within one spin.", "Spin–orbit coupling, which is left out, splits a partly filled f shell, and may change this gap markedly.", "Coordinates of k are in the reciprocal axes of the conventional cell.", "The remaining notes are on the crystal's structure and ground state.", "The ground state's moments on uranium are the spins alone, without the orbital moments that spin–orbit coupling brings. The real moments on uranium, and their order, may be quite different, or they may vanish.", "r²SCAN+U can choose the wrong magnetic order, or give one to a crystal that really has none.", "With a U, an order of the f orbitals can distort a crystal far more than it really does."], "structure": {"cell": {"a": 6.836, "b": 3.816, "c": 10.65, "beta": 101.46}, "sites": [["La", "2e", 0.2486, 0.25, 0.0002], ["U", "2e", 0.6788, 0.25, 0.3015], ["U", "2e", 0.8196, 0.25, 0.6968], ["O", "2e", 0.0204, 0.25, 0.3334], ["O", "2e", 0.1837, 0.25, 0.7613], ["O", "2e", 0.334, 0.25, 0.2451], ["O", "2e", 0.4641, 0.25, 0.6553], ["O", "2e", 0.6089, 0.25, 0.0982], ["O", "2e", 0.7549, 0.25, 0.4938], ["O", "2e", 0.8881, 0.25, 0.9039]], "relaxed_in": "r²SCAN+U (U = 1 eV on uranium)", "starting_structure": "a calculated one from the Alexandria database"}, "values": {"band_gap_eV": 2.04, "gap_type": "indirect", "valence_top_at": "Γ", "conduction_bottom_at": "zone-boundary point k = (0.5, 0.5, −0.5)", "least_direct_gap_eV": 2.2, "least_direct_gap_at": "Γ", "band_gap_with_spin_orbit_eV": null, "sizes_of_the_largest_moments_within_atomic_spheres_μB": {"U": 0.86}}, "ground_state": {"method": "r²SCAN+U", "program": "dft", "energy_above_hull_meV_per_atom": 49, "band_gap_eV": 0.88, "band_gap_with_spin_orbit_eV": 0.6, "magnetic_order": "ferromagnetic"}, "notes_on_the_results": {"notes": ["Both edges belong to the majority spin.", "HSE06 with spin–orbit coupling isn't set up here for magnets. The change that the coupling makes in r²SCAN+U would leave a gap of 1.76 eV, but what it does to this partly filled shell there needn't hold in HSE06.", "The remaining notes are on the crystal's structure and ground state.", "The crystal's relaxation began in space group R-3m with 10 atoms in the primitive cell, and didn't keep that symmetry."]}, "run_times": {"this_property": ["HSE06 single point with band energies, 2 runs (20 atoms, 30 k-points, bands at 8 k-points, spin-polarised): 6.7 to 13 min each on 16 vCPUs (AMD EPYC).", "PBEsol+U single point, 2 runs (20 atoms, 12 k-points, spin-polarised): 24 to 90 s each on 4 vCPUs (AMD EPYC).", "PBEsol+U search for the lowest filling of the orbitals (20 atoms, 12 k-points, spin-polarised, light settings): 3.0 min on 4 vCPUs (AMD EPYC).", "Together these used 5.6 vCPU-hours."]}}